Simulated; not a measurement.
{"formula": "Sc4As2PS", "space_group": "P2/m", "property": "Bader charges", "method": {"name": "r²SCAN, with Bader's analysis of the density", "program": "our DFT code", "known_error": "In our tests on over 100 crystals, our DFT code's and VASP's mean charges of an element differed by 0.01 e in the median, and by about 0.3 e at most, in perchlorates, where our DFT code's match a calculation with all the electrons."}, "notes": ["A Bader charge is not an oxidation state: in a salt it's usually smaller, and in an alloy it also counts how the atoms share the space.", "Our own script averages the atoms' charges, and gives any maximum of the density on a bond between two like atoms of a non-metal or metalloid to those atoms.", "Electrons between the atoms, as in an electride, count as an atom's unless the density has a maximum there."], "values": {"mean_charges_e": {"Sc": 1.69, "As": -1.71, "P": -1.82, "S": -1.5}, "mean_basin_volumes_Å3": {"Sc": 10.8, "As": 29.0, "P": 27.8, "S": 25.9}}, "structure": {"cell": {"a": 6.577, "b": 3.798, "c": 6.576, "beta": 109.43}, "sites": [["Sc", "2m", 0.2451, 0, 0.7442], ["Sc", "2n", 0.2471, 0.5, 0.2529], ["As", "1a", 0, 0, 0], ["As", "1e", 0.5, 0.5, 0], ["P", "1f", 0, 0.5, 0.5], ["S", "1g", 0.5, 0, 0.5]], "relaxed_in": "r²SCAN", "starting_structure": "a calculated one from the Alexandria database"}, "ground_state": {"method": "r²SCAN", "program": "our DFT code", "energy_above_hull_meV_per_atom": 8, "magnetic_order": "none"}, "run_times": {"this_property": ["Our DFT code, r²SCAN single point with Bader charges (8 atoms, 616 k-points): 14 s on 16 vCPUs (AMD EPYC)."]}}